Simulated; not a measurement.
{"formula": "ScAl3N4", "space_group": "Cm", "property": "surface energy and band edges", "of": {"face": "(1 0 0)", "terminations": ["1.5 Al (out of 2 Al), with 2 N at 0.53 Å beneath it as cut", "0.5 Al (out of 2 Al), with N at 1.80 Å beneath it as cut"]}, "method": {"name": "r²SCAN on a slab", "program": "dft"}, "notes": ["The cut shares one plane's atoms unevenly between the two sides, and a face that ends in a whole plane can have very different values.", "The cut breaks 16.7 Al–N (1.88 to 1.97 Å) bonds per nm², for the two new faces together.", "The slab's two sides differ, so its energy and stress are their means, and any pair of numbers is in the order of the terminations.", "The slab is bare and stoichiometric. A learned potential (PET-OMat) chose its cut.", "The remaining notes are on the crystal's structure and ground state.", "The gap in r²SCAN is typically 20 to 30% too narrow, by our tests."], "caution": "Some of these results are doubtful; see the notes after them.", "values": {"mean_surface_energy_J_per_m2": null, "ionisation_energy_eV": null, "electron_affinity_eV": null}, "structure": {"cell": {"a": 11.564, "b": 3.205, "c": 5.596, "beta": 118.94}, "sites": [["Sc", "2a", 0, 0, 0], ["Al", "2a", 0.2402, 0, 0.8994], ["Al", "2a", 0.4946, 0, 0.4882], ["Al", "2a", 0.7479, 0, 0.4151], ["N", "2a", 0.052, 0, 0.6956], ["N", "2a", 0.3007, 0, 0.2941], ["N", "2a", 0.5628, 0, 0.2479], ["N", "2a", 0.7946, 0, 0.7943]], "relaxed_in": "r²SCAN", "starting_structure": "an ordered model of a disordered alloy, made by putting other elements into a structure from the Materials Project or the Crystallography Open Database and relaxing it with the learned potential PET-OMat", "slab": {"atoms": 64, "thickness_A": 20.2, "surface_cell": {"a": 5.6, "b": 6.41, "gamma": 90.0}}}, "ground_state": {"method": "r²SCAN", "program": "dft", "energy_above_hull_meV_per_atom": 157, "magnetic_order": "none"}, "notes_on_the_results": {"notes": ["As cut, the slab has an electric field inside, from a polar cut or from charge that passes between its sides, and it wasn't relaxed. Another termination of this face needn't have one. Such a field tilts a slab's levels, and makes its energy depend on its thickness. So its figures are unreliable, and none is given as a value."], "on_the_method": {"known_error": "None applies, since it gives no value."}}, "run_times": {"this_property": ["The learned potential PET-OMat, first guess at the structure, which DFT may not use (8 atoms): 8 s on 4 vCPUs (Intel Xeon).", "The learned potential PET-OMat, screening and relaxations of candidate slabs, 4 runs (at most 128 atoms): from 41 s (1 face) to 5.8 min (14 faces) on 16 vCPUs, summing to 8.4 min.", "r²SCAN relaxation in a fixed cell (56 atoms, 6 k-points, cell with vacuum, 5 steps): 73 s on 4 vCPUs (Intel Xeon 6975P-C).", "r²SCAN relaxation in a fixed cell, 6 runs (cell with vacuum): from 12 s (24 atoms, 15 k-points, 5 steps) to 1.9 min (40 atoms, 84 k-points, 6 steps) on 16 vCPUs (AMD EPYC), summing to 3.7 min.", "r²SCAN single point, 7 runs: from 8 s (8 atoms, 140 k-points) to 43 s (56 atoms, 8 k-points, cell with vacuum) on 4 vCPUs, summing to 1.7 min.", "r²SCAN single point, 19 runs: from 10 s (24 atoms, 28 k-points, cell with vacuum) to 2.2 min (40 atoms, 170 k-points, cell with vacuum) on 16 vCPUs (AMD EPYC), summing to 13 min.", "r²SCAN single point with band energies, 2 runs (cell with vacuum): 44 s (48 atoms, 16 k-points, bands at 29 k-points) and 75 s (88 atoms, 8 k-points, bands at 22 k-points) on 16 vCPUs (AMD EPYC).", "r²SCAN single point with band energies, 2 runs (8 atoms, bands at 1 k-point): 5 s (72 k-points) and 5 s (80 k-points) on 4 vCPUs (Intel Xeon).", "HSE06 single point with band energies (8 atoms, 72 k-points, bands at 6 k-points): 11 s on 16 vCPUs (AMD EPYC).", "HSE06 single point, 3 runs (cell with vacuum): from 1.9 min (32 atoms, 6 k-points) to 8.4 min (56 atoms, 6 k-points) on 16 vCPUs (AMD EPYC), summing to 16 min.", "Together these used 12 vCPU-hours.", "These runs were for 6 cuts of its faces together."]}}